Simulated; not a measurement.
{"formula": "Co5Ga6", "space_group": "Immm", "property": "plasma frequency and Fermi velocity", "method": {"name": "r²SCAN", "program": "The DFT code and BoltzTraP2 26.3.1", "known_error": "In our tests on 28 metals, its plasma frequencies missed the measured ones by 13% in the median and were mostly too high, most of all in the magnets Fe and FeSn, at 1.7 and 2.6 times the measured."}, "notes": ["BoltzTraP2 interpolated the bands from 4521 irreducible k-points. The sums over the Fermi surface are at 300 K, without spin–orbit coupling. The plasma frequency is Drude's, unscreened. All electrons are taken to have one mean free path λ, which isn't calculated. Correlations that make electrons heavier are left out.", "These are the figures of the magnetic order that is given, and can change much with that order.", "The remaining notes are on the crystal's structure and ground state.", "r²SCAN puts the magnetic metals Cr, Fe and Co too low in energy beside many of their compounds, so one that has been made can seem unstable, most of all where that element is among its competing phases.", "r²SCAN can give a metal moments that are too large, or that the real one lacks, and can choose the wrong order."], "caution": "The crystal's structure or ground state is in some doubt; see the notes after the results.", "values": {"plasma_frequency_eV": 2.9, "rms_fermi_velocity_1e5_m_per_s": 3.16, "resistivity_times_mean_free_path_1e-16_ohm_m2": 20.9, "lowest_plasma_frequency_eV": 2.82, "highest_plasma_frequency_eV": 3.0, "resistivity_times_mean_free_path_along_best_axis_1e-16_ohm_m2": 19.7, "resistivity_times_mean_free_path_along_worst_axis_1e-16_ohm_m2": 21.6}, "structure": {"cell": {"a": 4.039, "b": 5.594, "c": 12.073}, "sites": [["Co", "2a", 0, 0, 0], ["Co", "4i", 0, 0, 0.3277], ["Co", "4j", 0.5, 0, 0.1626], ["Ga", "4h", 0, 0.2353, 0.5], ["Ga", "8l", 0, 0.2575, 0.1622]], "relaxed_in": "r²SCAN", "starting_structure": "a calculated one from the Alexandria database"}, "ground_state": {"method": "r²SCAN", "program": "dft", "energy_above_hull_meV_per_atom": 11, "magnetic_order": "antiferromagnetic"}, "notes_on_the_results": {"notes": ["The plasma frequency is 3.00 eV along c, 2.87 along a and 2.82 along b, with a root mean square of 2.90.", "The resistivity times λ is 19.7 × 10⁻¹⁶ Ω m² along c, 21.4 along a and 21.6 along b, with a harmonic mean of 20.9.", "The remaining notes are on the crystal's structure and ground state.", "In its magnetic order, a distortion strains the crystal by up to 0.5% and shifts atoms by up to 0.01 Å, which is averaged out in the structure that is given."]}, "run_times": {"this_property": ["r²SCAN single point with band energies, 24 runs (22 atoms, 400 k-points, spin-polarised): from 60 s (bands at 86 k-points) to 4.4 min (bands at 378 k-points) on 16 vCPUs, summing to 51 min.", "BoltzTraP2, band interpolation and Boltzmann transport, 4 runs (22 atoms): from 3 s (16 bands, 86 irreducible k-points) to 11 s (18 bands, 1,513 irreducible k-points) on 4 vCPUs (Intel Xeon), summing to 24 s.", "BoltzTraP2, band interpolation and Boltzmann transport (22 atoms, 18 bands, 4,521 irreducible k-points): 57 s on 32 vCPUs (AMD EPYC).", "Together these used 14 vCPU-hours."]}}